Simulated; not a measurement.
{"formula": "NiPdSe4", "space_group": "P2/m", "property": "relaxed structure and formation energy", "method": {"name": "r²SCAN+rVV10", "program": "dft", "known_error": "On layered crystals in our tests, it missed measured formation enthalpies by 0.08 eV per atom and volumes by 1.9% on average. Its competing phases and elements may have used any of our builds. Put on one zero, their energies agreed within 0.13 meV per atom in nine of ten, but about one magnetic run in fifty ended in another state."}, "notes": ["A learned potential took the relaxation's first steps, and DFT finished it. No distortion of lower symmetry was looked for, except any that an order of spins or orbitals brings, so the crystal may be unstable against one.", "The hull is built from a list of measured and predicted phases of these elements, in the same method. Most of those were relaxed by a learned potential and then loosely by DFT, which in a few left the potential's cell as it was.", "In our tests the cohesive energies of 22 transition metals missed by 0.4 eV per atom on average, and a compound carries its elements' errors in proportion.", "The states at the Fermi level are averaged over about 0.1 eV.", "A label such as Se1 counts that element's sites, in the structure's order.", "Our list of phases has no other structure of this formula, so none was compared."], "values": {"formation_energy_eV_per_atom": -0.323, "energy_above_hull_meV_per_atom": 12, "cohesive_energy_eV_per_atom": 3.68, "band_gap_eV": 0.0, "states_at_fermi_level_per_eV_per_atom": 0.43, "unenhanced_sommerfeld_coefficient_mJ_per_K2_per_mol_of_atoms": 1.01, "density_g_per_cm3": 7.02, "volume_Å3_per_atom": 18.96, "magnetic_order": "none", "dimensions_of_bonding": 2, "is_polar": false, "nearest_neighbours_Å": {"Ni–Se": 2.39, "Pd–Se": 2.51}, "neighbours": {"Ni": "6 Se (2 at 2.39 and 4 at 2.41 Å) [NiSe₆ octahedron, angles 82 to 98°]", "Pd": "6 Se (4 at 2.51 and 2 at 2.52 Å) [PdSe₆ octahedron, angles 81 to 99°]", "Se1": "1 Ni at 2.39 Å and 2 Pd at 2.51 Å", "Se2": "2 Ni at 2.41 Å and 1 Pd at 2.52 Å"}, "shortest_distances_of_other_pairs_Å": {"Ni–Ni": 3.64, "Pd–Pd": 3.64, "Ni–Pd": 3.66}, "lowest_mixture_of_other_formulas": [{"formula": "NiSe2", "space_group": "Pa-3", "share_of_atoms": 0.5, "formation_energy_eV_per_atom": -0.346, "structure_is_from": "the Materials Project"}, {"formula": "PdSe2", "space_group": "P-3m1", "share_of_atoms": 0.5, "formation_energy_eV_per_atom": -0.323, "structure_is_by_analogy": true}], "energy_above_that_mixture_meV_per_atom": 12}, "structure": {"cell": {"a": 4.921, "b": 3.64, "c": 6.351, "beta": 89.53}, "sites": [["Ni", "1a", 0, 0, 0], ["Pd", "1f", 0, 0.5, 0.5], ["Se", "2m", 0.2603, 0, 0.6799], ["Se", "2n", 0.2503, 0.5, 0.1526]], "relaxed_in": "r²SCAN+rVV10", "before_relaxation": {"source": "a calculated one from the Alexandria database", "space_group": "P2/m", "cell": {"a": 4.931, "b": 3.69, "c": 6.461, "beta": 90.16}, "sites": [["Ni", "1a", 0, 0, 0], ["Pd", "1f", 0, 0.5, 0.5], ["Se", "2m", 0.2579, 0, 0.6853], ["Se", "2n", 0.25, 0.5, 0.1549]]}}, "notes_on_the_results": {"notes": ["Through its 6 Se, Ni shares edges with 2 Ni and 4 Pd. Through its 6 Se, Pd shares edges with 4 Ni and 2 Pd.", "The strongest bonds, judged by their lengths, form layers, and the shortest contact between those is Se–Se at 3.12 Å.", "The formation energy is relative to ferromagnetic fcc Ni, fcc Pd (ferromagnetic in r²SCAN+rVV10, unlike the real metal; the moments lower that metal by about 10 meV per Pd atom) and trigonal Se.", "The PdSe₂ in the mixture lies 9 meV per atom below a measured form, which is in space group Pbca (COD 1539273).", "The relaxed crystal is itself among the listed phases, one from Alexandria.", "No lower state came from starting with parallel or opposed spins."]}, "run_times": {"relaxation_and_ground_state": ["The learned potential PET-OMat, first guess at the structure, which DFT may not use (6 atoms): 8 s on 4 vCPUs (AMD EPYC).", "r²SCAN+rVV10 single point, 7 runs (6 atoms): from 10 s (280 k-points, light settings) to 21 s (280 k-points, spin-polarised, light settings) on 4 vCPUs (AMD EPYC), summing to 1.8 min.", "r²SCAN+rVV10 single point, 5 runs (12 atoms, spin-polarised, light settings): from 10 s to 14 s (both of those: 144 k-points) on 16 vCPUs (AMD EPYC), summing to 62 s.", "r²SCAN+rVV10 relaxation, 2 runs (6 atoms): 14 s (320 k-points, 7 steps) and 20 s (720 k-points, 8 steps) on 16 vCPUs (AMD EPYC).", "r²SCAN+rVV10 single point with band energies (6 atoms, 384 k-points, bands at 496 k-points): 13 s on 16 vCPUs (AMD EPYC).", "Together these used 37 vCPU-minutes."]}}